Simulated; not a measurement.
{"formula": "C10H8N2O4S", "space_group": "P-1", "property": "spin–orbit splittings at the band edges", "method": {"name": "r²SCAN with spin–orbit coupling", "program": "dft", "known_error": "In our tests on 11 semiconductors with no atom heavier than tellurium, r²SCAN's split-off energies were typically 5% under the measured ones (in Carrier and Wei, arXiv:cond-mat/0403409), while its gaps are usually too narrow, and its spin splittings have had only one test against measurement (Sakano et al., arXiv:1205.3005)."}, "notes": ["The bands, and so the gap, were made self-consistent with spin–orbit coupling, with no atom moved.", "The crystal has an inversion, which with time reversal keeps every level twofold, so no band's spins are split.", "Coordinates of k are in the reciprocal axes of the conventional cell.", "The remaining notes are on the crystal's structure and ground state.", "In a crystal of molecules, the gap in r²SCAN+rVV10 was typically 35 to 45% narrower than by G₀W₀ in our tests."], "structure": {"cell": {"a": 5.999, "b": 6.955, "c": 13.151, "alpha": 78.37, "beta": 81.15, "gamma": 69.71}, "sites": [["C", "2i", 0.0217, 0.0308, 0.2696], ["C", "2i", 0.0474, 0.215, 0.5842], ["C", "2i", 0.115, 0.0904, 0.6776], ["C", "2i", 0.2229, 0.0252, 0.3117], ["C", "2i", 0.2331, 0.6512, 0.0995], ["C", "2i", 0.2472, 0.545, 0.2023], ["C", "2i", 0.2819, 0.899, 0.4056], ["C", "2i", 0.4369, 0.7025, 0.0638], ["C", "2i", 0.4608, 0.5808, 0.6531], ["C", "2i", 0.4575, 0.5215, 0.2417], ["H", "2i", 0.0269, 0.8725, 0.8044], ["H", "2i", 0.0864, 0.6892, 0.0523], ["H", "2i", 0.1456, 0.3122, 0.5381], ["H", "2i", 0.1095, 0.489, 0.2483], ["H", "2i", 0.1999, 0.6855, 0.5282], ["H", "2i", 0.2698, 0.0914, 0.7098], ["H", "2i", 0.3323, 0.118, 0.2727], ["H", "2i", 0.433, 0.8845, 0.4457], ["O", "2i", 0.2723, 0.555, 0.6339], ["O", "2i", 0.3118, 0.1732, 0.0568], ["O", "2i", 0.3407, 0.8574, 0.8993], ["O", "2i", 0.4203, 0.3185, 0.405], ["N", "2i", 0.1474, 0.7833, 0.4546], ["N", "2i", 0.4905, 0.802, 0.9627], ["S", "2i", 0.3587, 0.3723, 0.8462]], "relaxed_in": "r²SCAN+rVV10", "starting_structure": "a measured one from the Crystallography Open Database"}, "values": {"r²SCAN_gap_without_the_coupling_eV": 2.25, "r²SCAN_gap_with_the_coupling_eV": 2.25, "valence_top_at": "near k = (0.08, 0.25, −0.17)", "conduction_bottom_at": "near k = (0.25, −0.25, 0.42)", "valence_spin_splitting_meV": 0, "valence_spin_splitting_coefficient_α_eV_Å": 0, "conduction_spin_splitting_meV": 0, "conduction_spin_splitting_coefficient_α_eV_Å": 0}, "ground_state": {"method": "r²SCAN+rVV10", "program": "dft", "energy_above_hull_meV_per_atom": 364, "magnetic_order": "none"}, "notes_on_the_results": {"notes": ["Without the coupling, the valence edge at the zone-boundary point k = (0, 0.5, 0) has three levels within 220 meV. With it, the second pair of levels there lies 25 meV lower than the first, and the third 220 meV lower. The closest fit to one threefold level has a split-off energy of 1.6 meV. That doesn't count as a value, since unrelated levels can fit so small an energy by chance.", "Without the coupling, the conduction edge isn't a threefold level that lies clear of the other bands, so it gets no split-off energy.", "The remaining notes are on the crystal's structure and ground state.", "Its volume ends 8% smaller than in the measured structure from which it began. The calculation leaves out thermal and zero-point expansion."]}, "run_times": {"this_property": ["r²SCAN single point, 2 runs (50 atoms): 8 s (24 k-points) and 26 s (96 k-points) on 16 vCPUs (Intel Xeon).", "r²SCAN single point with band energies, 2 runs (50 atoms, 24 k-points): 35 s (bands at 61 k-points) and 45 s (bands at 114 k-points) on 16 vCPUs (Intel Xeon).", "r²SCAN+SOC single point with band energies (50 atoms, 24 k-points, with a search for the band edges over many further k-points): 43 s on 16 vCPUs (Intel Xeon).", "Together these used 42 vCPU-minutes."]}}